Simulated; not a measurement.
{"formula": "Ag", "space_group": "Fm-3m", "property": "plasma frequency and Fermi velocity", "method": {"name": "r²SCAN", "program": "The DFT code and BoltzTraP2 26.3.1", "known_error": "In our tests on 28 metals, its plasma frequencies missed the measured ones by 13% in the median and were mostly too high, most of all in the magnets Fe and FeSn, at 1.7 and 2.6 times the measured."}, "notes": ["BoltzTraP2 interpolated the bands from 364 irreducible k-points. The sums over the Fermi surface are at 300 K, without spin–orbit coupling. The plasma frequency is Drude's, unscreened. All electrons are taken to have one mean free path λ, which isn't calculated. Correlations that make electrons heavier are left out."], "values": {"plasma_frequency_eV": 9.33, "rms_fermi_velocity_1e5_m_per_s": 15.0, "resistivity_times_mean_free_path_1e-16_ohm_m2": 8.52}, "measured": ["The measured plasma energy is 9.01 eV, from infrared optical properties (assessed by Ordal et al., Applied Optics, 1985).", "Measured: plasma energy 9.01 eV.", "Measured: plasma energy 9.1 eV (Drude, interband term separate).", "Measured: plasma energy 9.2 eV (optical constants)."], "structure": {"cell": {"a": 4.105}, "sites": [["Ag", "4a", 0, 0, 0]], "relaxed_in": "r²SCAN", "starting_structure": "a calculated one from the Open Quantum Materials Database"}, "ground_state": {"method": "r²SCAN", "program": "dft", "energy_above_hull_meV_per_atom": 0, "magnetic_order": "none"}, "notes_on_the_results": {"notes": ["On their own k-mesh, these sums have 0.26 states per eV and atom at the Fermi level.", "The remaining notes are on the crystal's structure and ground state.", "The crystal's relaxation began in space group R-3m with 1 atom in the primitive cell, and ended within 0.03 Å of the higher symmetry of space group Fm-3m."]}, "run_times": {"this_property": ["r²SCAN single point with band energies, 3 runs (1 atom, 14×14×14 k-mesh): from 5 s (bands at 145 k-points) to 7 s (bands at 320 k-points) on 4 vCPUs (AMD EPYC), summing to 17 s.", "BoltzTraP2, band interpolation and Boltzmann transport, 2 runs (1 atom, 1 band): 6 s (364 irreducible k-points) and 7 s (145 irreducible k-points) on 4 vCPUs (Intel Xeon).", "Together these used 2.0 vCPU-minutes."]}}